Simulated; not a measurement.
{"formula": "RhIrAl4", "space_group": "C2/m", "property": "Mössbauer parameters", "of": {"nucleus": "193Ir"}, "method": {"name": "r²SCAN", "program": "dft", "known_error": "These runs use's own PAW data, which differ from the ground state's."}, "notes": ["Spin–orbit coupling is left out, which can move the gradients at and beside Ir. In our tests it moved some heavy elements' by next to nothing, and Bi's in Bi₂Se₃ by over half."], "values": {"sites": {"Ir": {"isomer_shift_mm_per_s": -0.08, "quadrupole_splitting_mm_per_s": -2.92, "Vzz_1e21_V_per_m2": -18.6, "asymmetry": 0.32, "Vzz_axis": "towards a neighbouring Al"}}}, "structure": {"cell": {"a": 8.582, "b": 3.559, "c": 5.835, "beta": 109.85}, "sites": [["Rh", "2a", 0, 0, 0], ["Ir", "2c", 0, 0, 0.5], ["Al", "4i", 0.3379, 0, 0.6696], ["Al", "4i", 0.3396, 0, 0.169]], "relaxed_in": "r²SCAN", "starting_structure": "a calculated one from the Alexandria database"}, "ground_state": {"method": "r²SCAN", "program": "dft", "energy_above_hull_meV_per_atom": 63, "magnetic_order": "none"}, "notes_on_the_results": {"notes": ["The parameters are for atoms at rest. Velocities are for the γ ray of 73 keV. The splitting has the sign of eQVzz, for the ground level's tabulated quadrupole moment Q of +751 mb (Stone, IAEA, INDC(NDS)-0833, 2021).", "By Löwdin's projections in the DFT code, Ir's d orbitals hold 8.14 electrons, and dxy + dx²−y² − (dxz + dyz)/2 − dz² is +0.04, with z along the axis of Vzz. These counts move charge from anions to cations, so they compare only between sites with like neighbours, and to about 0.03 electron. A positive imbalance makes Vzz more positive, but uneven p orbitals, which aren't counted, often outweigh it.", "The isomer shift is against Ir metal, from the density at the nucleus by a straight line that is fitted to the measured shifts of 7 sites. So few sites make the known error itself unsure, and five of them are complex ions, which we calculated in salts of our own choice."]}, "run_times": {"this_property": ["r²SCAN single point with electric field gradients (6 atoms, 5,376 k-points): 2.6 min on 4 vCPUs (Intel Xeon).", "r²SCAN single point with electric field gradients on a coarser k-mesh as a check (6 atoms, 2,304 k-points): 41 s on 4 vCPUs (Intel Xeon).", "r²SCAN single point (6 atoms, 1,200 k-points): 16 s on 4 vCPUs (AMD EPYC).", "Together these used 14 vCPU-minutes."]}}